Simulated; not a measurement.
{"material": "V₃Pt on AlGaN₂(10-10)", "family": "contacts to nitride semiconductors", "design": {"semiconductor": "AlGaN2", "face": "(10-10)", "contact": "V3Pt"}, "name": "V₃Pt on AlGaN₂(10-10)", "semiconductor": "AlGaN2", "semiconductor_face": "(10-10)", "contact": "V3Pt", "contact_structure": "relaxed from COD 1538794", "contact_space_group": "Pm-3n", "spin": "none, so any magnetic order is left out", "terminating_element": null, "segregated_element": null, "method": "Periodic cells of alternating semiconductor and contact, each with two interfaces and its own orientation of the contact, which takes the strain. The learned potential PET-MAD chose each cell's endings and arrangement. Our DFT code then relaxed all but the semiconductor's middle in r²SCAN (PAW, 480 eV). A barrier joins r²SCAN's Fermi level to the bulk's HSE06 band edges through the electrostatic potential in that middle, with spin–orbit coupling in the valence edge. It is the named face's, and the interface energy is the mean of that face's and the opposite one's. The interface energy is against the bulk semiconductor and the strained contact, whose strain energy is the learned potential's, at the chemical potentials given, which are in the middle of any range that is left free, and against the pure element for any added atoms. That with no reservoir has each cell at the potentials that favour it least, of those that the two crystals allow with the difference between the two mixed elements held as given. A relaxation has settled once its forces are under 0.12 eV/Å and the next step promises under 0.03 eV, or once they are under 0.35 eV/Å and two steps have gained under 0.03 eV.", "check_against_measurements": {"summary": "This method failed its comparison with measurements on such contacts. Against published electron barriers of 13 contacts on GaN and AlN, it was 1.16 eV off (root mean square), though studies of n-type and p-type layers differ by more than that among themselves. Within one study, the difference between two contacts was 1.00 eV off, which is worse than the 0.42 eV of predicting none. AlGaN₂, BN, most compounds and interface energies are unchecked. That comparison came before the search was made to favour stoichiometric faces, and a rerun of most of its cases was still worse than predicting none. The calculated gaps of GaN and AlN are 3.15 and 5.61 eV, against a measured 3.43 (Liu et al., MRS Proceedings) and 6.02 (Physical Review B 82, 075208, 2010). So these values are this method's, and aren't known to be a real contact's.", "properties": {}}, "notes": ["with one cell, the barrier is that of the arrangement found, and another search could give a different one", "this face is nonpolar, but the ordered crystal's two sides differ, so the barrier is one side's, and is rough, as the potential's slope in the semiconductor's middle is followed in a straight line to the face", "every interface is clean and at 0 K; the search lets the outer 3 to 4 Å of each crystal mix, which for a reactive metal can take up most or all of the contact, as that may be only 11 Å thick", "the search is short and can miss the lowest arrangement, and the barriers have no image lowering or band bending", "the k-mesh is shifted to leave out the zone's centre, so states at a band's very edge aren't sampled; a negative barrier means that the Fermi level lies in the band, and its size is rough", "VASP supplied the band edges' small steps from the k-mesh to the true extrema, and the spin–orbit shift", "the two mixed elements' chemical potentials differ as the energies of formation of AlN and GaN do, or as nearly as the contact allows", "in choosing the cells, any more or less N than a stoichiometric face has was priced at whichever end of the semiconductor's range of chemical potentials favours it least", "AlGaN₂ is an ordered crystal, which stands for the alloy with equal parts"], "electron_barrier_eV": 1.79, "hole_barrier_eV": 2.39, "hse06_band_gap_eV": 4.18, "interface_energy_J_per_m2": 1.36, "interface_energy_with_no_reservoir_J_per_m2": 1.36, "values_are": "means over the cells", "cells_without_a_result": 0, "barrier_standard_error_eV": 0.27, "barrier_standard_error_is": "from the 0.27 eV by which such a contact's cells usually scatter", "chemical_potentials_against_the_elements_eV": {"Al": -2.6, "Ga": -0.65, "N": -0.65, "V": -0.32, "Pt": -0.97}, "cells": [{"contact_face": "(100)", "contact_strains_percent": [6.6, -1.4], "area_angstrom2": 48.1, "formula": "Al27Ga30N57Pt12V36", "electron_barrier_eV": 1.79, "hole_barrier_eV": 2.39, "interface_energy_J_per_m2": 1.36, "rough_electron_barrier_at_the_opposite_face_eV": 1.14, "k_mesh": [6, 4, 1], "largest_force_eV_per_angstrom": 0.117, "relaxation_settled": true, "thickest_mixed_layer_angstrom": 0.0, "contact_atoms": 48, "contact_atoms_over_3.6_angstrom_from_the_semiconductors": 30, "structure_from_the_learned_potential": {"lattice_angstrom": [[0.0, 5.098, 0.0], [-9.436, 0.0, 0.0], [-2.853, -2.031, 40.398]], "species": ["V", "V", "V", "V", "Pt", "V", "Pt", "V", "V", "V", "N", "Ga", "Ga", "Ga", "N", "N", "Al", "N", "N", "N", "Al", "Al", "N", "N", "Ga", "Ga", "N", "Ga", "Al", "Al", "N", "N", "Al", "N", "N", "N", "N", "Ga", "Ga", "Ga", "Al", "N", "Al", "N", "Al", "N", "Ga", "N", "Ga", "N", "Ga", "N", "Al", "N", "Al", "N", "Al", "N", "Ga", "N", "Ga", "N", "Ga", "N", "Al", "N", "Al", "N", "Al", "N", "Ga", "N", "Ga", "N", "Ga", "N", "Al", "N", "Al", "N", "Al", "N", "Ga", "N", "Ga", "N", "Ga", "N", "Al", "N", "Al", "N", "Al", "N", "Ga", "N", "Ga", "N", "Ga", "N", "Al", "Al", "Al", "N", "N", "N", "Ga", "N", "Ga", "Ga", "N", "N", "Al", "N", "N", "Al", "Al", "N", "Ga", "N", "N", "Ga", "N", "Ga", "V", "V", "V", "V", "Pt", "Pt", "V", "V", "Pt", "Pt", "V", "V", "V", "V", "V", "V", "V", "V", "V", "V", "Pt", "Pt", "V", "V", "Pt", "Pt", "V", "V", "V", "V", "V", "V", "V", "V", "V", "V", "Pt", "Pt"], "cartesian_positions_angstrom": [[-8.643, 0.113, -16.345], [-3.906, 0.112, -16.349], [-6.278, 3.877, -15.506], [-1.562, 3.745, -15.322], [-3.99, 2.655, -15.271], [-6.272, 1.256, -15.341], [-8.562, 2.655, -15.256], [-1.566, 0.81, -14.456], [-8.234, 5.129, -14.068], [-4.334, 5.117, -14.065], [-6.285, 5.168, -13.556], [-6.302, 2.773, -13.302], [-0.259, 2.691, -13.114], [-2.886, 2.69, -13.113], [-0.186, 0.659, -13.024], [-2.955, 0.668, -13.022], [-6.289, 5.05, -11.441], [-6.292, 3.152, -11.44], [-0.019, 3.234, -11.3], [-3.128, 3.235, -11.3], [-0.043, 5.12, -11.272], [-3.1, 5.122, -11.272], [-4.751, 0.56, -10.506], [-7.83, 0.56, -10.506], [-4.719, 2.52, -10.465], [-7.865, 2.519, -10.464], [-1.572, 0.597, -10.349], [-1.573, 2.546, -10.354], [-4.732, 5.092, -8.633], [-7.849, 5.092, -8.633], [-4.728, 3.198, -8.668], [-7.855, 3.197, -8.666], [-1.572, 5.102, -8.552], [-1.573, 3.216, -8.578], [-6.291, 0.574, -7.736], [-3.17, 0.579, -7.719], [-9.412, 0.579, -7.719], [-6.291, 2.538, -7.721], [-3.163, 2.543, -7.702], [-9.42, 2.543, -7.702], [-6.29, 0.008, -5.896], [-6.291, 3.21, -5.92], [-3.152, 0.008, -5.886], [-3.15, 3.214, -5.906], [-9.429, 0.008, -5.886], [-9.432, 3.214, -5.906], [-7.864, 2.55, -4.994], [-7.864, 0.584, -4.994], [-4.718, 2.55, -4.994], [-4.718, 0.584, -4.994], [-1.573, 2.55, -4.994], [-1.573, 0.584, -4.994], [-4.718, 0.012, -3.178], [-4.718, 3.217, -3.178], [-1.573, 0.012, -3.178], [-1.573, 3.217, -3.178], [-7.864, 0.012, -3.178], [-7.864, 3.217, -3.178], [-6.291, 2.55, -2.27], [-6.291, 0.584, -2.27], [-3.145, 2.55, -2.27], [-3.145, 0.584, -2.27], [-9.436, 2.55, -2.27], [-9.436, 0.584, -2.27], [-3.145, 0.012, -0.454], [-3.145, 3.217, -0.454], [-9.436, 0.012, -0.454], [-9.436, 3.217, -0.454], [-6.291, 0.012, -0.454], [-6.291, 3.217, -0.454], [-4.718, 2.55, 0.454], [-4.718, 0.584, 0.454], [-1.573, 2.55, 0.454], [-1.573, 0.584, 0.454], [-7.864, 2.55, 0.454], [-7.864, 0.584, 0.454], [-1.573, 0.012, 2.27], [-1.573, 3.217, 2.27], [-7.864, 0.012, 2.27], [-7.864, 3.217, 2.27], [-4.718, 0.012, 2.27], [-4.718, 3.217, 2.27], [-3.145, 2.55, 3.178], [-3.145, 0.584, 3.178], [-9.436, 2.55, 3.178], [-9.436, 0.584, 3.178], [-6.291, 2.55, 3.178], [-6.291, 0.584, 3.178], [-9.436, 0.012, 4.994], [-9.436, 3.217, 4.994], [-6.291, 0.012, 4.994], [-6.291, 3.217, 4.994], [-3.145, 0.012, 4.994], [-3.145, 3.217, 4.994], [-1.573, 2.55, 5.885], [-1.574, 0.588, 5.91], [-7.866, 2.552, 5.888], [-7.866, 0.588, 5.914], [-4.715, 2.553, 5.894], [-4.716, 0.588, 5.91], [-4.71, 5.106, 7.71], [-1.572, 5.106, 7.711], [-7.872, 5.108, 7.718], [-1.573, 3.217, 7.706], [-7.873, 3.216, 7.716], [-4.706, 3.212, 7.732], [-6.3, 2.547, 8.587], [-6.282, 0.585, 8.626], [-0.013, 2.547, 8.609], [-3.119, 2.548, 8.618], [-0.016, 0.584, 8.651], [-3.141, 0.583, 8.652], [-6.274, 5.105, 10.412], [-6.306, 3.228, 10.409], [-0.026, 3.223, 10.409], [-3.138, 5.099, 10.436], [-0.026, 5.103, 10.456], [-3.095, 3.22, 10.449], [-4.722, 2.59, 11.275], [-7.845, 0.617, 11.281], [-4.711, 0.589, 11.388], [-7.867, 2.639, 11.377], [-1.622, 0.6, 11.464], [-1.544, 2.662, 11.54], [-8.006, 0.539, 13.183], [-3.266, 0.624, 13.252], [-5.442, 0.586, 13.311], [-0.887, 0.568, 13.322], [-9.17, 3.149, 13.443], [-4.391, 3.196, 13.582], [-6.774, 3.151, 14.474], [-2.065, 3.151, 14.539], [-6.783, 0.61, 15.648], [-2.056, 0.606, 15.681], [-9.124, 1.857, 15.706], [-9.122, 4.45, 15.727], [-4.412, 1.858, 15.764], [-4.414, 4.493, 15.809], [-2.053, 3.159, 16.816], [-6.769, 3.16, 16.773], [-3.259, 0.615, 18.086], [-7.967, 0.607, 18.044], [-0.848, 0.606, 18.053], [-5.565, 0.612, 18.061], [-9.124, 3.148, 18.042], [-4.412, 3.145, 18.112], [-2.053, 3.163, 19.263], [-6.767, 3.162, 19.256], [-2.064, 0.611, 20.434], [-6.755, 0.611, 20.421], [-9.13, 4.437, 20.368], [-4.412, 4.44, 20.459], [-9.131, 1.885, 20.386], [-4.413, 1.9, 20.516], [-2.066, 3.149, 21.596], [-6.756, 3.148, 21.586], [-3.245, 0.554, 22.868], [-7.98, 0.583, 22.723], [-0.836, 0.581, 22.735], [-5.572, 0.55, 22.862], [-9.127, 3.171, 22.699], [-4.409, 3.179, 22.886]]}, "structure_relaxed_in_r2scan": {"lattice_angstrom": [[0.0, 5.098, 0.0], [-9.436, 0.0, 0.0], [-2.859, -2.043, 40.399]], "species": ["V", "V", "V", "V", "Pt", "V", "Pt", "V", "V", "V", "N", "Ga", "Ga", "Ga", "N", "N", "Al", "N", "N", "N", "Al", "Al", "N", "N", "Ga", "Ga", "N", "Ga", "Al", "Al", "N", "N", "Al", "N", "N", "N", "N", "Ga", "Ga", "Ga", "Al", "N", "Al", "N", "Al", "N", "Ga", "N", "Ga", "N", "Ga", "N", "Al", "N", "Al", "N", "Al", "N", "Ga", "N", "Ga", "N", "Ga", "N", "Al", "N", "Al", "N", "Al", "N", "Ga", "N", "Ga", "N", "Ga", "N", "Al", "N", "Al", "N", "Al", "N", "Ga", "N", "Ga", "N", "Ga", "N", "Al", "N", "Al", "N", "Al", "N", "Ga", "N", "Ga", "N", "Ga", "N", "Al", "Al", "Al", "N", "N", "N", "Ga", "N", "Ga", "Ga", "N", "N", "Al", "N", "N", "Al", "Al", "N", "Ga", "N", "N", "Ga", "N", "Ga", "V", "V", "V", "V", "Pt", "Pt", "V", "V", "Pt", "Pt", "V", "V", "V", "V", "V", "V", "V", "V", "V", "V", "Pt", "Pt", "V", "V", "Pt", "Pt", "V", "V", "V", "V", "V", "V", "V", "V", "V", "V", "Pt", "Pt"], "cartesian_positions_angstrom": [[-8.679, 0.122, -16.385], [-3.878, 0.12, -16.386], [-6.276, 3.904, -15.429], [-1.564, 3.757, -15.293], [-3.965, 2.637, -15.315], [-6.279, 1.259, -15.266], [-8.592, 2.643, -15.303], [-1.568, 0.776, -14.5], [-8.241, 5.118, -14.099], [-4.329, 5.112, -14.098], [-6.286, 5.166, -13.511], [-6.304, 2.837, -13.257], [-0.264, 2.721, -13.135], [-2.875, 2.722, -13.138], [-0.154, 0.708, -13.019], [-2.984, 0.711, -13.02], [-6.29, 5.07, -11.453], [-6.293, 3.174, -11.385], [-0.019, 3.25, -11.292], [-3.127, 3.25, -11.295], [-0.037, 5.135, -11.291], [-3.107, 5.136, -11.292], [-4.746, 0.578, -10.486], [-7.834, 0.578, -10.485], [-4.71, 2.533, -10.47], [-7.872, 2.532, -10.467], [-1.572, 0.614, -10.348], [-1.573, 2.56, -10.374], [-4.731, 5.102, -8.646], [-7.85, 5.102, -8.645], [-4.724, 3.205, -8.651], [-7.858, 3.206, -8.649], [-1.573, 5.11, -8.57], [-1.573, 3.222, -8.573], [-6.29, 0.582, -7.727], [-3.167, 0.586, -7.713], [-9.414, 0.586, -7.712], [-6.29, 2.544, -7.727], [-3.16, 2.548, -7.709], [-9.422, 2.548, -7.708], [-6.291, 0.009, -5.905], [-6.291, 3.21, -5.912], [-3.152, 0.009, -5.896], [-3.15, 3.213, -5.899], [-9.43, 0.009, -5.896], [-9.432, 3.213, -5.899], [-7.864, 2.55, -4.994], [-7.864, 0.584, -4.994], [-4.718, 2.55, -4.994], [-4.718, 0.584, -4.994], [-1.573, 2.55, -4.994], [-1.573, 0.584, -4.994], [-4.718, 0.012, -3.178], [-4.718, 3.217, -3.178], [-1.573, 0.012, -3.178], [-1.573, 3.217, -3.178], [-7.864, 0.012, -3.178], [-7.864, 3.217, -3.178], [-6.291, 2.55, -2.27], [-6.291, 0.584, -2.27], [-3.145, 2.55, -2.27], [-3.145, 0.584, -2.27], [-9.436, 2.55, -2.27], [-9.436, 0.584, -2.27], [-3.145, 0.012, -0.454], [-3.145, 3.217, -0.454], [-9.436, 0.012, -0.454], [-9.436, 3.217, -0.454], [-6.291, 0.012, -0.454], [-6.291, 3.217, -0.454], [-4.718, 2.55, 0.454], [-4.718, 0.584, 0.454], [-1.573, 2.55, 0.454], [-1.573, 0.584, 0.454], [-7.864, 2.55, 0.454], [-7.864, 0.584, 0.454], [-1.573, 0.012, 2.27], [-1.573, 3.217, 2.27], [-7.864, 0.012, 2.27], [-7.864, 3.217, 2.27], [-4.718, 0.012, 2.27], [-4.718, 3.217, 2.27], [-3.145, 2.55, 3.178], [-3.145, 0.584, 3.178], [-9.436, 2.55, 3.178], [-9.436, 0.584, 3.178], [-6.291, 2.55, 3.178], [-6.291, 0.584, 3.178], [-9.436, 0.012, 4.994], [-9.436, 3.217, 4.994], [-6.291, 0.012, 4.994], [-6.291, 3.217, 4.994], [-3.145, 0.012, 4.994], [-3.145, 3.217, 4.994], [-1.574, 2.551, 5.897], [-1.575, 0.59, 5.896], [-7.865, 2.551, 5.898], [-7.864, 0.59, 5.898], [-4.715, 2.554, 5.912], [-4.716, 0.59, 5.902], [-4.711, 5.112, 7.72], [-1.573, 5.111, 7.712], [-7.868, 5.112, 7.717], [-1.577, 3.221, 7.699], [-7.867, 3.219, 7.704], [-4.706, 3.216, 7.734], [-6.302, 2.554, 8.614], [-6.285, 0.594, 8.614], [-0.01, 2.557, 8.618], [-3.118, 2.559, 8.65], [-0.011, 0.598, 8.616], [-3.139, 0.594, 8.639], [-6.281, 5.116, 10.424], [-6.311, 3.237, 10.416], [-0.022, 3.245, 10.391], [-3.14, 5.112, 10.447], [-0.015, 5.121, 10.433], [-3.094, 3.226, 10.468], [-4.733, 2.607, 11.331], [-7.856, 0.635, 11.275], [-4.718, 0.609, 11.365], [-7.88, 2.674, 11.42], [-1.589, 0.61, 11.422], [-1.525, 2.698, 11.58], [-7.984, 0.539, 13.175], [-3.31, 0.596, 13.34], [-5.485, 0.592, 13.302], [-0.926, 0.557, 13.266], [-9.156, 3.117, 13.526], [-4.392, 3.169, 13.642], [-6.775, 3.133, 14.449], [-2.064, 3.141, 14.496], [-6.791, 0.584, 15.647], [-2.06, 0.587, 15.668], [-9.13, 1.821, 15.739], [-9.13, 4.449, 15.746], [-4.426, 1.838, 15.802], [-4.429, 4.477, 15.827], [-2.058, 3.141, 16.83], [-6.784, 3.136, 16.787], [-3.255, 0.595, 18.084], [-7.973, 0.592, 18.051], [-0.863, 0.592, 18.056], [-5.593, 0.595, 18.071], [-9.136, 3.132, 18.083], [-4.424, 3.131, 18.13], [-2.072, 3.133, 19.268], [-6.77, 3.131, 19.268], [-2.063, 0.591, 20.422], [-6.775, 0.59, 20.414], [-9.138, 4.42, 20.396], [-4.42, 4.435, 20.479], [-9.138, 1.866, 20.412], [-4.42, 1.884, 20.529], [-2.047, 3.137, 21.581], [-6.79, 3.136, 21.577], [-3.25, 0.529, 22.802], [-7.989, 0.577, 22.751], [-0.849, 0.578, 22.756], [-5.586, 0.527, 22.796], [-9.137, 3.162, 22.766], [-4.418, 3.144, 22.873]]}}], "run_times": ["structure search with the learned potential PET-MAD (162 atoms): 770 s on 16 vCPUs (AMD EPYC).", "r²SCAN relaxation in our DFT code (162 atoms): 445 s on 16 vCPUs (AMD EPYC).", "r²SCAN single point in our DFT code (162 atoms): 1,731 s on 16 vCPUs (AMD EPYC)."]}